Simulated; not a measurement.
{"formula": "Ca8Sb5Br", "space_group": "I-4", "property": "Mössbauer parameters", "of": {"nucleus": "121Sb"}, "method": {"name": "r²SCAN+rVV10", "program": "dft", "known_error": "In our tests its isomer shifts missed 16 measured ones by 0.5 mm/s on average, and its quadrupole couplings missed 83 measured ones of various elements, three of them Sb's, by 10% in the median."}, "notes": ["The parameters are for atoms at rest. Velocities are for the γ ray of 37.13 keV. The coupling is eQVzz, for the ground level's tabulated quadrupole moment Q of −543 mb (Stone, IAEA, INDC(NDS)-0833, 2021). A site's number counts its element's sites in the structure's order.", "The isomer shift is against InSb, from the density at the nucleus by a straight line that is fitted to the measured shifts of 16 sites. In our tests that line put InSb itself at +0.47 mm/s, and not at zero. How well it ranks similar crystals hasn't been tested.", "Spin–orbit coupling is left out, which can move the gradients at and beside Sb. In our tests it moved some heavy elements' by next to nothing, and Bi's in Bi₂Se₃ by over half.", "The remaining notes are on the crystal's structure and ground state.", "The gap in r²SCAN+rVV10 is typically 20 to 30% too narrow, by our tests.", "With spin–orbit coupling a gap in r²SCAN+rVV10 is usually too narrow, so it needn't be nearer the real one than the gap without."], "values": {"sites": {"Sb1": {"isomer_shift_mm_per_s": 1.51, "quadrupole_coupling_mm_per_s": -2.69, "Vzz_1e21_V_per_m2": 6.13, "asymmetry": 0, "Vzz_axis": "along c"}, "Sb2": {"isomer_shift_mm_per_s": 1.57, "quadrupole_coupling_mm_per_s": -2.64, "Vzz_1e21_V_per_m2": 6.02, "asymmetry": 0.79, "Vzz_axis": "at 89° to its shortest bond (to Ca)"}}, "mean_isomer_shift_mm_per_s": 1.56}, "structure": {"cell": {"a": 9.392, "c": 9.484}, "sites": [["Ca", "8g", 0.0717, 0.1714, 0.2979], ["Ca", "8g", 0.0779, 0.3167, 0.931], ["Sb", "2a", 0, 0, 0], ["Sb", "8g", 0.1313, 0.2497, 0.6158], ["Br", "2c", 0, 0.5, 0.25]], "relaxed_in": "r²SCAN+rVV10", "starting_structure": "a guess, made by putting other elements into another crystal's structure, and relaxing or resizing it with learned potentials"}, "ground_state": {"method": "r²SCAN+rVV10", "program": "dft", "energy_above_hull_meV_per_atom": 6, "magnetic_order": "none"}, "notes_on_the_results": {"notes": ["By Löwdin's projections, Sb1's valence shell holds 1.56 s and 4.26 p electrons, of which the p orbital along the axis of Vzz holds 1.40 electrons, and the two across it 1.43 each on average; Sb2's valence shell holds 1.57 s and 4.29 p electrons, of which the p orbital along the axis of Vzz holds 1.42 electrons, and the two across it 1.44 each on average. These counts move charge from anions to cations, so they compare only between sites with like neighbours, and to about 0.03 electron. In our tests an imbalance of under 0.2 electron followed the gradient poorly. In a few test crystals an s electron was worth about −19 mm/s of shift, and a p electron +1."]}, "run_times": {"this_property": ["r²SCAN+rVV10 single point with electric field gradients (14 atoms, 96 k-points): 36 s on 4 vCPUs (Intel Xeon).", "r²SCAN+rVV10 single point (14 atoms, 96 k-points): 52 s on 4 vCPUs (Intel Xeon).", "Together these used 5.9 vCPU-minutes."]}}